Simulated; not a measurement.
{"property": "core-level binding energies and their shifts (XPS)", "surface": "amorphous HfO₂ with 6.7 OH per nm²", "species": "What this step leaves on the surface.", "step": "First ligand exchange, on amorphous HfO₂ with 6.7 OH per nm²: ZrCl₄ binds at O–H and loses Cl as HCl", "equation": "O–H* + ZrCl₄ → O–ZrCl₃* + HCl", "notation": "A star marks what is bound to the surface.", "molecules": ["ZrCl₄, zirconium tetrachloride", "HCl, hydrogen chloride"], "structure_from": "r²SCAN+rVV10 in our DFT code relaxed it, after a search with a learned potential. In that functional the step's energy is -1.50 eV, where a negative one is downhill. That doesn't show that the step occurs, and the product may have lower forms.", "series": ["Core levels after a step on several surfaces: ZrCl₄ binds at X–H and loses Cl as HCl, changing the surface", "Core levels after a step on amorphous HfO₂ with 6.7 OH per nm²: MCl₄ binds at O–H and loses Cl as HCl, changing the central atom M", "Core levels after a step on amorphous HfO₂ with 6.7 OH per nm²: ZrL₄ binds at O–H and loses L as HL, changing the ligand L", "Core levels after a step on amorphous HfO₂ with 6.7 OH per nm²: ZrCl₄ loses one Cl after another, the first as it arrives from the gas, changing the number of ligands already lost"], "slab": "The slab was cut from a glass that the learned potential PET-MAD-S 1.6 quenched from the melt, and that r²SCAN+rVV10 relaxed to zero stress. Its lower part is held, and carries three split water molecules. That potential placed the water, and annealed the slab, and r²SCAN+rVV10 then chose among several forms. Here its cell has 63 O, 28 Hf, 13 H, Zr and 3 Cl in all, on 1.19 nm², which makes 0.84 of the added species per nm². This is one patch of 1.2 nm² of one glass, whose sites differ from each other and from other patches'.", "definition": "A binding energy is the energy that takes one electron out of that atom's core shell, with the other electrons relaxed and the nuclei held, as in the main line of an X-ray photoelectron spectrum (XPS). It counts from the clean face's vacuum level, with the substrate's own lines held where they are on the clean face, as spectra are aligned in practice. A measured spectrum counts from the sample's Fermi level, and so lies several eV lower, so it's the distances between the lines here, the substrate's included, that compare with one. A shift is this line less the other, so that a positive one is a higher binding energy. Its initial-state part is the change in the depth of the shell's Kohn–Sham level without a hole, and its final-state part is the rest, which is negative where the hole is better screened. Satellites, multiplets and vibrations are left out.", "method": "Plane-wave PAW DFT in VASP 6.6.1, in r²SCAN, HSE06 and PBEsol, all on that one structure, with a cutoff of 450 eV, real-space projectors, Gaussian smearing of 0.05 eV, the Γ point, and the Coulomb kernel cut off across the vacuum. The PAW files are O, Hf_sv_GW, H, Zr_sv and Cl_GW. Each energy is the difference of two self-consistent total energies, with and without the hole (ΔSCF). The hole is spherical and has no spin, and the rest of the core is frozen. The runs have no spin. The electron leaves the slab. Our own classical correction turns the thin slab, with a hole in every cell, into a thick solid with one hole. It treats the hole as a charge in a layered dielectric (after Komsa and Pasquarello, Phys. Rev. Lett. 110, 095505, 2013), whose permittivity is the slab's own answer to a field in r²SCAN. With a hole the bands' fillings are held, with few or no empty bands, so VASP's warnings of too few bands and of their order are expected. The energy is minimised until a step gains under 3 meV, or for at most 16 steps (twice, if those still gain over 30), in PBEsol from the ground state's orbitals, and then in each other functional from the last one's. That aims at the state which grows out of the ground state, though where the hole pulls an empty level down, electrons can drift into it. Charges are Bader's, from critic2, and count the hole's own. They're only a rough guide to a shift, since a hole makes its atom's basin swell, and the border between two atoms of one element moves easily. So a species' gain of Bader electrons overstates what the hole draws from the slab, most of all where its atom is bonded to the surface. A bond here is a distance within about 0.4 Å of the sum of two covalent radii.", "scale": "The calculation gives only differences, so each functional is made to match one measured line of each element, which no shift depends on: Zr 3d5/2 at 178.8 eV from the Fermi level in zirconium (as given by the X-Ray Data Booklet), with HSE06 made to match r²SCAN on ZrCl4 gas instead; Cl 2p3/2 at 207.39 eV in HCl gas (as given by Beach, 1985); O 1s at 539.9 eV in H2O gas (as given by Ozaki et al., 2016); Hf 4f7/2 at 14.2 eV from the Fermi level in hafnium (as given by the X-Ray Data Booklet), with HSE06 made to match r²SCAN on HfCl4 gas instead. ", "known_errors": "Our lab check was on OH, water and small molecules on oxides, half of them on TiO₂. r²SCAN missed 14 measured shifts between two lines of one element in one sample by 0.30 eV on average, or 11% of their mean size (HSE06 by 0.31 eV and PBEsol by 0.29 eV), and by 1.1 at most, and had the right sign in 14 of the 14 of 0.2 eV or more. It missed 4 distances between lines of unlike elements by 0.34 eV on average, or 0.16% (HSE06 by 0.26 eV and PBEsol by 0.53 eV), and by 0.5 at most. That met our own marks. It had no case like this one, with such a species on this sort of substrate, so these values' errors may be larger. A transition metal's own line in a compound is less sure: r²SCAN missed 6 measured shifts of Ti, Cr, Fe and Co between gases by 0.45 eV on average, or 18% (HSE06 by 0.30 eV). The scale of Zr and Hf is set in a metallic crystal, and carries over to other materials less well. On such scales r²SCAN's binding energies of gases were off from measurements by -0.1 to +0.1 eV for Sn, -1.2 to -0.3 eV for Ti, -1.1 to -0.3 eV for Cr, +0.3 to +0.4 eV for Fe and +0.2 to +0.9 eV for Co (at most 0.3%), and no other element was tested. A distance between such a line and another element's has that error too, and shifts between like compounds should be surer. On the molecules by which we chose the PAW files, r²SCAN's shifts differed on average from those of all-electron PySCF, whose whole core relaxes, by 0.05 eV for Zr (2%; 4 molecules; 0.05 eV in the final-state part alone), 0.09 eV for Cl (3%; 7 molecules; 0.03 eV in the final-state part alone), 0.03 eV for O (2%; 8 molecules; 0.05 eV in the final-state part alone) and 0.04 eV for Hf (2%; 3 molecules; 0.25 eV in the final-state part alone). In tests on a few insulators and semiconductors, a line moved by 0.03 eV on average and 0.16 at most with the holes twice as far apart, at the same coverage (21 holes, in PBEsol); by 0.03 eV on average and 0.10 at most with a thicker slab (9 holes, in PBEsol); by 0.01 eV on average and 0.08 at most with a finer k-mesh (15 holes, in PBEsol); by 0.03 eV on average and 0.13 at most with a cutoff of 600 eV and exact projectors (9 holes, in r²SCAN). Between our thin slabs of one compound, the distance of the substrate's own lines from each other varies by up to about 0.4 eV (0.7 in SrTiO₃). No shift of a surface species from a free molecule was checked against measurements, and such a one also has the error of the face's vacuum level. The lines are for this coverage, and include the field of the species in the other cells. In three PBEsol tests outside metals, a quarter of the coverage moved a line by 0.14 to 0.37 eV, or 14 to 27% of the species' change to the vacuum level. A line also depends on its structure: bonds 0.02 Å shorter moved one molecule's Hf 4f by 0.22 eV.", "substrate": {"about": "Its own lines are of a hole on one atom near the clean slab's middle, which is only 6 Å under its outermost atoms, moved by their initial-state shifts to the mean of that element's atoms there.", "binding_energy_eV": {"Hf 4f7/2": {"r²SCAN": 20.53, "HSE06": 20.5, "PBEsol": 20.19}, "O 1s": {"r²SCAN": 534.35, "HSE06": 534.35, "PBEsol": 534.51}}, "standard_deviation_of_those_atoms'_levels_in_r²SCAN_eV": {"Hf": 0.2, "O": 0.3}, "electronic_permittivity_in_the_slab's_middle_in_r²SCAN": 4.4, "change_of_the_vacuum_level_from_the_clean_face's_in_r²SCAN_eV": 1.29}, "lines": [{"line": "Zr 3d5/2", "atom": "Zr1", "which_is": "Zr in Cl3Zr, bonded to 3 Cl, and to 2 O of the surface", "atoms_like_it_with_itself": 1, "bond_lengths_ang": {"Cl": [2.37, 2.48, 2.5], "surface O": [1.86, 2.16]}, "height_over_the_clean_face's_outermost_heavy_atom_ang": 0.4, "binding_energy_eV": {"r²SCAN": 186.43, "HSE06": 186.45, "PBEsol": 186.04}, "shifts": [{"from": "free ZrCl4's Zr bonded to 4 Cl", "eV": {"r²SCAN": -2.92, "HSE06": -2.9, "PBEsol": -2.91}, "initial-state_part_in_r²SCAN_eV": -2.0, "final-state_part_in_r²SCAN_eV": -0.92}], "in_r²SCAN": {"bader_charge_without_and_with_the_hole_e": [2.46, 2.46], "species'_gain_of_bader_electrons_with_the_hole": 0.44, "correction_for_the_hole's_images_already_included_eV": 2.99}}, {"line": "Cl 2p3/2", "atom": "Cl2", "which_is": "Cl in Cl3Zr, bonded to Zr, and to Hf of the surface", "atoms_like_it_with_itself": 1, "bond_lengths_ang": {"Zr": [2.5], "surface Hf": [2.86]}, "height_over_the_clean_face's_outermost_heavy_atom_ang": -0.6, "binding_energy_eV": {"r²SCAN": 203.16, "HSE06": 203.2, "PBEsol": 203.16}, "shifts": [{"from": "free ZrCl4's Cl bonded to Zr", "eV": {"r²SCAN": -2.84, "HSE06": -2.83, "PBEsol": -2.85}, "initial-state_part_in_r²SCAN_eV": -1.77, "final-state_part_in_r²SCAN_eV": -1.07}], "in_r²SCAN": {"bader_charge_without_and_with_the_hole_e": [-0.69, 0.04], "species'_gain_of_bader_electrons_with_the_hole": 0.17, "correction_for_the_hole's_images_already_included_eV": 2.85}}, {"line": "Cl 2p3/2", "atom": "Cl3", "which_is": "Cl in Cl3Zr, bonded to Zr", "atoms_like_it_with_itself": 2, "bond_lengths_ang": {"Zr": [2.37]}, "height_over_the_clean_face's_outermost_heavy_atom_ang": 2.6, "binding_energy_eV": {"r²SCAN": 203.04, "HSE06": 203.09, "PBEsol": 203.05}, "shifts": [{"from": "free ZrCl4's Cl bonded to Zr", "eV": {"r²SCAN": -2.96, "HSE06": -2.94, "PBEsol": -2.96}, "initial-state_part_in_r²SCAN_eV": -2.13, "final-state_part_in_r²SCAN_eV": -0.83}], "in_r²SCAN": {"bader_charge_without_and_with_the_hole_e": [-0.65, 0.09], "species'_gain_of_bader_electrons_with_the_hole": 0.21, "range_of_the_like_atoms'_initial-state_shifts_from_this_one_eV": [0.0, 0.31], "correction_for_the_hole's_images_already_included_eV": 3.23}}, {"line": "O 1s", "atom": "O4", "which_is": "surface O bonded to H and Hf, and to Zr of the species", "atoms_like_it_with_itself": 1, "bond_lengths_ang": {"H": [0.96], "Hf": [2.13], "species Zr": [2.16]}, "height_over_the_clean_face's_outermost_heavy_atom_ang": -1.5, "binding_energy_eV": {"r²SCAN": 536.53, "HSE06": 536.56, "PBEsol": 536.47}, "shifts": [{"from": "the substrate's own line", "eV": {"r²SCAN": 2.18, "HSE06": 2.21, "PBEsol": 1.96}, "initial-state_part_in_r²SCAN_eV": 1.22, "final-state_part_in_r²SCAN_eV": 0.96}], "in_r²SCAN": {"bader_charge_without_and_with_the_hole_e": [-1.31, -0.81], "correction_for_the_hole's_images_already_included_eV": 2.75}}, {"line": "Hf 4f7/2", "atom": "Hf5", "which_is": "surface Hf bonded to 6 O, and to Cl of the species", "atoms_like_it_with_itself": 1, "bond_lengths_ang": {"O": [2.04, 2.04, 2.12, 2.13, 2.17, 2.23], "species Cl": [2.86]}, "height_over_the_clean_face's_outermost_heavy_atom_ang": -3.1, "binding_energy_eV": {"r²SCAN": 21.06, "HSE06": 21.07, "PBEsol": 20.66}, "shifts": [{"from": "the substrate's own line", "eV": {"r²SCAN": 0.53, "HSE06": 0.57, "PBEsol": 0.48}, "initial-state_part_in_r²SCAN_eV": 0.48, "final-state_part_in_r²SCAN_eV": 0.05}], "in_r²SCAN": {"bader_charge_without_and_with_the_hole_e": [2.65, 2.79], "correction_for_the_hole's_images_already_included_eV": 2.55}}, {"line": "O 1s", "atom": "O6", "which_is": "surface O bonded to Hf, and to Zr of the species", "atoms_like_it_with_itself": 1, "bond_lengths_ang": {"Hf": [2.05], "species Zr": [1.86]}, "height_over_the_clean_face's_outermost_heavy_atom_ang": 0.0, "binding_energy_eV": {"r²SCAN": 534.73, "HSE06": 534.72, "PBEsol": 534.84}, "shifts": [{"from": "the substrate's own line", "eV": {"r²SCAN": 0.39, "HSE06": 0.37, "PBEsol": 0.33}, "initial-state_part_in_r²SCAN_eV": 0.21, "final-state_part_in_r²SCAN_eV": 0.18}], "in_r²SCAN": {"bader_charge_without_and_with_the_hole_e": [-1.19, -0.73], "correction_for_the_hole's_images_already_included_eV": 2.91}}], "agreement_of_the_functionals": {"shifts_whose_sign_they_agree_on": 6, "shifts_whose_sign_they_disagree_on": 0, "their_mean_span": "0.08 eV, or 4% of the shifts' mean size"}, "clean_face's_top_atoms'_binding_energies_in_r²SCAN_eV": ["O bonded to H and 2 Hf, 2.6 Å deep: 535.39", "O bonded to H and 2 Hf, 1.3 Å deep: 536.52", "Hf bonded to 6 O, 3.3 Å deep: 20.79", "O bonded to H and Hf, 1.5 Å deep: 535.20", "Hf bonded to 7 O, 3.3 Å deep: 20.74", "O bonded to 3 Hf, 3.4 Å deep: 534.43", "O bonded to 4 Hf, 3.5 Å deep: 533.94", "O bonded to 4 Hf, 3.2 Å deep: 534.44"], "structure": {"about": "In Å, with z along the outward normal. The atoms with lines are numbered, and the rest of the species and the slab's nearest atoms follow.", "cell_ang": [[11.045, 0.0, 0.0], [-0.301, 10.819, 0.0], [0.0, 0.0, 26.0]], "atoms": ["Zr1 0.00 0.00 0.00", "Cl2 1.95 -1.23 -0.95", "Cl3 0.76 -0.09 2.25", "O4 0.37 0.97 -1.89", "Hf5 1.26 -0.11 -3.50", "O6 -1.28 -1.31 -0.35", "Cl -1.41 2.03 0.22", "H -0.25 1.67 -2.12", "O 0.58 0.12 -5.41", "O 3.28 0.11 -3.34", "Hf -2.07 -2.04 -2.10", "O -0.41 -1.34 -3.09", "O 2.06 -2.03 -4.12", "O 1.70 2.01 -4.02", "H -0.50 -1.78 -4.01", "H -3.12 0.29 -0.94", "H -0.62 -3.74 -0.54", "H -0.03 3.55 -1.33", "O -3.26 -0.24 -1.73", "O -1.14 -3.87 -1.33", "O 0.06 4.14 -2.08", "H -3.55 3.86 -1.37", "Hf 4.02 -1.59 -4.33", "Hf 1.17 1.95 -6.13", "Hf 3.95 1.88 -4.15", "O -0.45 -2.48 -5.29", "O -3.87 -3.15 -1.66", "O -3.08 3.96 -2.20", "O 3.19 1.38 -6.10"]}, "run_times": ["the ground state of a slab in VASP, in PBEsol and then r²SCAN and then HSE06, with its answer to a field (108 atoms): 2,179 s on 16 vCPUs (AMD EPYC).", "a core hole of a slab in VASP, in PBEsol and then r²SCAN and then HSE06, 6 runs (108 atoms): 1,175 to 2,100 s each on 16 vCPUs (AMD EPYC)."]}